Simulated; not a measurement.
{"formula": "RbMn2Cl5", "space_group": "Cmcm", "property": "band gap", "method": {"name": "HSE06, without phonons or spin–orbit coupling", "program": "dft"}, "notes": ["Whether the gap is direct is judged in the zone of the magnetic cell, which is twice as large as the crystal's primitive cell and folds its bands.", "Excitations within a partly filled d shell can absorb light far below this gap.", "The remaining notes are on the crystal's structure and ground state.", "r²SCAN+U+rVV10 can choose the wrong magnetic order, or give one to a crystal that really has none."], "values": {"band_gap_eV": 5.12, "gap_type": "indirect", "least_direct_gap_eV": 5.18, "sizes_of_the_largest_moments_within_atomic_spheres_μB": {"Mn": 4.46}}, "structure": {"cell": {"a": 5.289, "b": 11.675, "c": 12.788}, "sites": [["Rb", "4c", 0, 0.0045, 0.25], ["Mn", "8f", 0, 0.3532, 0.0578], ["Cl", "4c", 0, 0.2887, 0.25], ["Cl", "8f", 0, 0.1614, 0.5349], ["Cl", "8f", 0, 0.4459, 0.6183]], "relaxed_in": "r²SCAN+U+rVV10 (U = 1.7 eV on Mn)", "starting_structure": "a calculated one from the Alexandria database"}, "ground_state": {"method": "r²SCAN+U+rVV10", "program": "dft", "energy_above_hull_meV_per_atom": 37, "band_gap_eV": 4.28, "magnetic_order": "antiferromagnetic"}, "notes_on_the_results": {"on_the_method": {"known_error": "We have no test on such salts of divalent manganese, and in our tests on ten ionic halides without moments, to which it gave 4 to 6 eV, HSE06 was 1.1 to 2.6 eV narrower than the measured band gap."}}, "run_times": {"this_property": ["HSE06 single point with band energies (32 atoms, 6 k-points, bands at 8 k-points, spin-polarised): 82 s on 16 vCPUs (Intel Xeon)."]}}